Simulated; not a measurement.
{"formula": "Ca3Ga2N4", "space_group": "C2/c", "property": "point defect", "of": {"defect": "interstitial H"}, "method": {"name": "DD-RSH-CAM supercell at one k-point, with the atoms held where r²SCAN left them after a search in PBEsol, and corrected for its size", "program": "VASP 6.6.1, with our DFT code for the band gap and the permittivities, and pydefect 0.10.1 for the correction", "known_error": "Hydrogen's levels were 0.13 eV from measured ones on average in eight semiconductors, though in wide gaps it came out deep where a shallow state is also seen."}, "notes": ["Charges from +1 to −1 were calculated, in a supercell of 72 atoms whose images lie 10.0 Å apart. There, at one mean-value k-point, away from Γ, VASP relaxed twelve defect structures with PBEsol, and then, with r²SCAN, the best at each charge that the defect held. A relaxation stops, often at its first step in the second functional, once it is predicted to gain under 4 meV more in the first or 8 meV in the second, and that gain is counted. One that runs out of steps may have up to 50 meV left. The size correction (after Kumagai and Oba) uses a static permittivity of 16 to 23 by axis.", "VASP then ran DD-RSH-CAM on four of the defect's structures and on the perfect cell, with the atoms held. Those are the states that were stable in r²SCAN or might become so, and the hybrid hasn't tested any other charge. The valence-band top is the perfect cell's highest level, moved by r²SCAN's step from its k-point to the true top, and the gap of 3.5 eV is DD-RSH-CAM's by our DFT code. DD-RSH-CAM's share of exact exchange falls from 100% at short range to 18% at long range, which is the inverse of the crystal's electronic permittivity, and is half way between at 0.3 Å.", "Only its likeliest places were calculated, so a lower one may have been missed. Only the nearest neighbours are listed, so longer bonds may be left out.", "The remaining notes are on the crystal's structure and ground state.", "The gap in r²SCAN is typically 20 to 30% too narrow, by our tests."], "values": {"host_band_gap_eV": 3.54, "stable_charges": [1, -1], "transition_levels": [{"charges": "+1/-1", "above_valence_band_eV": 2.45, "below_conduction_band_eV": 1.09}]}, "structure": {"cell": {"a": 10.628, "b": 8.321, "c": 5.553, "beta": 91.19}, "sites": [["Ca", "4e", 0, 0.1016, 0.25], ["Ca", "8f", 0.1163, 0.3647, 0.5449], ["Ga", "8f", 0.203, 0.1192, 0.9054], ["N", "8f", 0.1178, 0.325, 0.0185], ["N", "8f", 0.158, 0.0812, 0.568]], "relaxed_in": "r²SCAN", "starting_structure": "a measured one from the Crystallography Open Database"}, "ground_state": {"method": "r²SCAN", "program": "our DFT code", "energy_above_hull_meV_per_atom": 0, "magnetic_order": "none"}, "notes_on_the_results": {"notes": ["As the Fermi level rises through the gap, the defect's charge goes from +1 to −1. (+1/−1) lies 2.45 eV above the valence-band top and 1.09 eV below the conduction-band bottom. It takes more than one electron at once (negative U), and there the charge 0 lies 0.96 eV higher.", "Counting from the valence-band top, the study from r²SCAN's energies, in HSE06's gap of 3.2 eV, has (+1/−1) at 1.98 eV. That puts (+1/−1) 1.20 eV below HSE06's conduction-band bottom.", "At a charge of +1, it has 1 N at 1.03 Å. At a charge of −1, it has 4 Ca at 2.04 to 2.16 Å and 2 N at 2.46 Å."]}, "run_times": {"this_property": ["Our DFT code, r²SCAN DFPT permittivity and Born charges with their ground state (18 atoms, 72 k-points, further k-points of its own for the field's response): 46 s on 16 vCPUs (AMD EPYC).", "Our DFT code, RPA@r²SCAN dielectric matrix at one q-point with its ground state (18 atoms, 2 k-points, 1,024 empty bands, 150 eV screening cutoff): 24 s on 16 vCPUs (AMD EPYC).", "Our DFT code, DD-RSH-CAM single point (18 atoms, 36 k-points): 80 s on 16 vCPUs (AMD EPYC).", "Our DFT code, r²SCAN single point (18 atoms, 36 k-points): 9 s on 4 vCPUs (AMD EPYC).", "Our DFT code, HSE06 single point (18 atoms, 36 k-points): 60 s on 16 vCPUs (AMD EPYC).", "Our DFT code, r²SCAN single point with band energies (18 atoms, 90 k-points, bands at 4 k-points): 18 s on 4 vCPUs (AMD EPYC).", "Our DFT code, r²SCAN DFPT Γ-point phonons, permittivity and Born charges with their ground state (18 atoms, 72 k-points, further k-points of its own for the field's response): 47 s on 16 vCPUs (AMD EPYC).", "pydefect, finite-size charge corrections, 20 runs: 2 to 7 s each on 4 vCPUs, summing to 62 s.", "Its runs, timed or not, include those on the perfect crystal, and the semilocal search for the defect's structures."]}}